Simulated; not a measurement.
{"formula": "CaZr4Zn5", "space_group": "P4/mmm", "property": "electric field gradients and quadrupole couplings", "method": {"name": "r²SCAN", "program": "dft", "known_error": "In our tests on 74 crystals, 83 quadrupole couplings of various elements lay typically 10% from the measured ones, and within 25% four times in five, though small ones can be far off."}, "notes": ["The gradients are for atoms at rest. Vzz is the tensor's principal value of largest size. A coupling is the size of eQVzz/h, for the isotope's tabulated quadrupole moment Q (Stone, IAEA, INDC(NDS)-0833, 2021). A site's number counts its element's sites in the structure's order."], "caution": "Some of these results are doubtful; see the notes after them.", "values": {"sites": {"Ca": {"Vzz_1e21_V_per_m2": -2.65, "asymmetry": 0.0, "isotope": "43Ca", "quadrupole_coupling_size_MHz": 2.61, "highest_NQR_line_MHz": 0.56}, "Zr1": {"Vzz_1e21_V_per_m2": 5.33, "asymmetry": 0.0, "isotope": "91Zr", "quadrupole_coupling_size_MHz": 22.7, "highest_NQR_line_MHz": 6.8}, "Zr2": {"Vzz_1e21_V_per_m2": -0.41, "asymmetry": 0.0, "isotope": "91Zr", "quadrupole_coupling_size_MHz": 1.75, "highest_NQR_line_MHz": 0.524}, "Zn1": {"Vzz_1e21_V_per_m2": 0.0}, "Zn2": {"Vzz_1e21_V_per_m2": 1.71, "asymmetry": 0.0, "Vzz_axis": "along c (towards a neighbouring Zn)", "isotope": "67Zn", "quadrupole_coupling_size_MHz": 5.03, "highest_NQR_line_MHz": 1.51}, "Zn3": {"Vzz_1e21_V_per_m2": 0.26, "asymmetry": 0.0, "Vzz_axis": "along c (towards a neighbouring Zn)", "isotope": "67Zn", "quadrupole_coupling_size_MHz": 0.758, "highest_NQR_line_MHz": 0.227}}}, "structure": {"cell": {"a": 3.382, "c": 16.864}, "sites": [["Ca", "1a", 0, 0, 0], ["Zr", "2g", 0, 0, 0.2088], ["Zr", "2g", 0, 0, 0.4034], ["Zn", "1d", 0.5, 0.5, 0.5], ["Zn", "2h", 0.5, 0.5, 0.1202], ["Zn", "2h", 0.5, 0.5, 0.3072]], "relaxed_in": "r²SCAN", "starting_structure": "a calculated one from the Alexandria database"}, "ground_state": {"method": "r²SCAN", "program": "dft", "energy_above_hull_meV_per_atom": 23, "magnetic_order": "none"}, "notes_on_the_results": {"notes": ["At Zn1, Vzz is under 0.005 in size, and is counted as zero.", "At Ca, Zr1 and Zr2, a coarser mesh of k-points may change the gradient by up to a quarter, or by 0.04 × 10²¹ V/m² where it is small."]}, "run_times": {"this_property": ["r²SCAN single point with electric field gradients, 2 runs (10 atoms): 9 s (1,014 k-points) and 17 s (2,028 k-points) on 16 vCPUs (AMD EPYC)."]}}